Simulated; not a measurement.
{"formula": "SrPdPtSi2", "space_group": "I-4m2", "property": "core-level binding energy in X-ray photoemission", "of": {"line": "Pt 4f7/2"}, "method": {"name": "HSE06 without the valence electrons' spin–orbit coupling, with a core electron lifted to the Fermi level on one atom in a supercell of 40 atoms, and the valence electrons relaxed (ΔSCF)", "program": "dft", "known_error": "In our tests without moments, this calculation in HSE06 put 15 measured lines of elements past Ti too low by 0.4 to 2.8 eV, so only differences between one element's crystals should be set against measurements."}, "notes": ["The energies are the calculation's own, with no measured line to set their scale. In the supercell, the DFT code's search for a lower state of the electrons was off. Satellites, vibrations and surfaces are left out."], "structure": {"cell": {"a": 4.296, "c": 10.033}, "sites": [["Sr", "2a", 0, 0, 0], ["Pd", "2c", 0, 0.5, 0.25], ["Pt", "2d", 0, 0.5, 0.75], ["Si", "4e", 0, 0, 0.3713]], "relaxed_in": "r²SCAN", "starting_structure": "a calculated one from the Alexandria database"}, "values": {"binding_energy_from_the_fermi_level_eV": 70.78, "counted_from": "the Fermi level"}, "ground_state": {"method": "r²SCAN", "program": "dft", "energy_above_hull_meV_per_atom": 29, "magnetic_order": "none"}, "notes_on_the_results": {"notes": ["The same calculation in plain r²SCAN gives 71.95 eV. Part of that difference is the core's own, and alike in all of the element's crystals."]}, "run_times": {"this_property": ["HSE06 single point (5 atoms, 256 k-points): 28 s on 16 vCPUs (Intel Xeon).", "HSE06 ΔSCF core-level binding energy from a ground state and a spin-polarised core-hole run (40 atoms, 32 k-points): 10 min on 32 vCPUs (AMD EPYC).", "r²SCAN single point (5 atoms, 256 k-points): 9 s on 4 vCPUs (Intel Xeon).", "r²SCAN ΔSCF core-level binding energy from a ground state and a spin-polarised core-hole run (40 atoms, 32 k-points): 73 s on 16 vCPUs (AMD EPYC).", "Together these used 5.8 vCPU-hours."]}}